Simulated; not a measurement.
{"property": "capture of carriers at a defect's level", "host": "Hf₀.₅Zr₀.₅O₂ in hafnia's polar orthorhombic form, with Hf and Zr in alternate (001) planes", "formula": "HfZrO4", "space_group": "Pc", "defect": "F on a site of O next to Sc on a site of Hf", "symbol": "F_O–Sc_Hf", "level": "(+1/0)", "lies_on": "site 2 of O's 4 kinds (2 Hf and 1 Zr at a mean 2.11 Å in the crystal)", "series": ["Capture at the levels of F_O–Sc_Hf in Hf₀.₅Zr₀.₅O₂ in hafnia's polar orthorhombic form, with Hf and Zr in alternate (001) planes", "Capture at the (+1/0) level of F_O in Hf₀.₅Zr₀.₅O₂ in hafnia's polar orthorhombic form, with Hf and Zr in alternate (001) planes, alone and with a neighbouring defect", "Capture at the (+1/0) level of Sc_Hf in Hf₀.₅Zr₀.₅O₂ in hafnia's polar orthorhombic form, with Hf and Zr in alternate (001) planes, alone and with a neighbouring defect"], "method": "Every value is calculated by DFT, and not measured, in our plane-wave PAW DFT code. Each is under its method's name: the screened hybrid HSE06; DD-r²SCAN, which is r²SCAN with a share of 1/ε∞ = 0.205 of unscreened exact exchange; the middle-range hybrid HISS; or plain r²SCAN, whose gap is too narrow. The cell has 144 sites, on r²SCAN's lattice, with one mean-value k-point and smooth cutoffs centred on 510 eV (HSE06 and HISS) and 570 eV (DD-r²SCAN and r²SCAN). Each charge's start came from a search of many sites, shapes and spins in r²SCAN and HSE06, on an earlier build. HSE06 relaxed those starts. To find two states that a downhill path joins, one charge's structure is then given the other charge and relaxed. Each method relaxed both states at those spins, and followed each along the line through the minima, with closed shells kept unpolarised. Lower electronic states were searched for at both minima's structures, and not at the other points. The points take a looser SCF tolerance than the default, which moved a test's energy by under 0.2 meV. Where the carrier leaves its orbital on the defect, the difference of the two curves is extended as a straight line. Levels have Kumagai and Oba's correction (Phys. Rev. B 89, 195205), and count from that method's own band edges. The ions beyond the cell are added, as a second vibration that a point charge displaces, to the relaxation energies, Huang–Rhys factors, light, barriers and cross-sections. Cross-sections follow Alkauskas, Yan and Van de Walle (Phys. Rev. B 90, 075202), on each method's anharmonic curves. All take HSE06's electron–phonon coupling with the bands within 26 meV of the edge, uncorrected for the cell's charge, and a point charge's Sommerfeld factor at HSE06's harmonic mean mass. That analysis is by our own code. There is no spin–orbit coupling, dispersion term, vibrational entropy or narrowing of the gap by vibrations.", "lab_check": {"result": "This kind missed most of the marks that were set before it was compared with measurements. Only its levels passed. The figures are HSE06's, mostly for Si, Ge and GaN, and no gate oxide or silicon nitride was checked.", "levels": "Passed in HSE06 and DD-r²SCAN, and missed in the other two. 55 of 57 were found, and missed by 0.13 eV on average (10% of the gap), and by up to 0.67. DD-r²SCAN's missed by 0.13, HISS's by 0.18 and r²SCAN's by 0.28. Differences within a host missed by 0.14 eV, which is 90% of their mean size, though those over 0.2 eV had the right sign in 93% of pairs. The only three in oxides (Ga₂O₃ and ZnO) were all about 0.4 eV too shallow (34 to 71% of their depth). HSE06's gaps of GaN and AlN are 8% too narrow, and the other hybrids' 5 to 16% too wide. Oxides' gaps may be further off.", "relaxation_energies": "Missed. 20 were too large by 0.17 eV on average (53% of the measured mean), as an offset and not a factor, and the other hybrids' were larger still. In GaN about 0.07 eV of that comes from how the measured ones are defined. Changes within a host were good to 28%, and those over 0.1 eV had the right sign in 96% of pairs. Ten phonon energies were 37% too low, largely as they leave out the ions beyond the cell.", "light": "Missed. All 16 energies were too low, by 0.45 eV on average (17%; DD-r²SCAN's missed by 12% and HISS's by 11%) and by up to 1.3 in ZnO, though changes over 0.2 eV within a host all had the right sign. Ten widths in GaN were within 11% on average, but their order was unreliable.", "cross_sections": "Missed badly. 30 of 44 got a value. The 16 that release under three times their relaxation energy were off by a median factor of 10, and by up to 10⁵. The other 14 were off by a median factor of about 6,000, and by up to 10¹⁰ or more, nearly all too low, as were all 7 at attractive centres.", "barriers": "Missed. The cross-sections' own had a value for only 11, which missed by 0.02 eV on average, or as much as their size. Of the 16 classical barriers on the curves, 8 were under 0.1 eV, and the rest were 0.12 to 2.3 eV. So a high barrier or a small cross-section here doesn't show that the real capture is slow."}, "known_error": "A random sample, of 69 levels of 25 defects, was repeated in HSE06 in a cell about twice as large, at one k-point. In gaps over 2 eV the levels moved by 0.3% of the gap on average, the relaxation energies by 1.5% of their mean and the barriers by 5% of theirs. In narrower gaps those were 1.3%, 7% and 27%, the last mostly in a few cases. Cross-sections typically moved under twofold, but at worst by over 10⁵ (in Ge). By the later, fuller set of those repeats, about one in nine distances between the minima, and one in seven Huang–Rhys factors, moved by 10% or more. Searching 26 crossings in all coordinates changed their barriers by about 20% of their mean, and lowered 5 by over 0.1 eV. In a small cell, VASP's HSE06 repeated 172 sums of the two relaxation energies to 0.3% of their mean in the wider gaps, and to 0.5% in the narrower. In one more it ended in another electronic state, and was 55% higher. A barrier that rests on an extended curve is rough. Searching 61 defects again, with three times the random moves, found a lower state at 7 of their 183 stable charges (4%).", "definitions": "Q is the mass-weighted distance along the straight line from the higher charge's minimum (x = 0) to the lower's (x = 1). A charge's relaxation energy is its energy at the other's structure above its own minimum. Its phonon energy is from the cell's curvature along Q about that minimum, and its Huang–Rhys factor counts the phonons in its relaxation. A barrier on the curves is the least classical energy at which the two states meet, with the carrier at its band's edge. Tunnelling or a crossing off the line can make a real activation energy far lower, and a repulsive centre's field adds to it. Marcus's is (released − λ)²/4λ, for the mean relaxation energy λ, where the two are within twofold. A capture is inverted if it releases more than the final charge's relaxation energy. Light's energies are vertical ones, between the level and that band's edge. They're given where they lie in the gap and both charges keep the carrier on the defect, and don't show that it glows. A width is at half height, for a Gaussian. It takes one vibration along the line for all those in the cell, and so is narrower than they would give wherever soft and stiff ones both take part. A cross-section is for direct capture by many phonons alone, into one final structure, and is the coefficient over √(3kT/m), with the density-of-states mass. It leaves out capture through excited or hydrogen-like states, other vibrations, Auger capture and light, so a real one can be far larger. The carrier is taken to be in its band, though many oxides trap holes by themselves. A host's atom between the sites, with an empty site beside it, has sometimes just swung aside by about 1 Å, with its bonds whole. A small v is a vacancy.", "notes_with_values_in_HSE06_unless_they_name_another_method": ["In this host HSE06 traps a hole with no defect, about 0.35 eV from its band's edge. So a defect binds one only by as much as its level is deeper than that.", "Some of these results are doubtful; see the notes after them."], "band_gap_eV": {"HSE06": 5.62, "DD-r²SCAN": 6.33, "HISS": 6.49, "r²SCAN": 4.47}, "level_above_valence_band_eV": {"HSE06": 0.5, "DD-r²SCAN": 0.9, "HISS": 1.02, "r²SCAN": -0.14}, "distance_between_the_minima_u½Å": {"HSE06": 2.65, "DD-r²SCAN": 2.71, "HISS": 2.78, "r²SCAN": 2.17}, "longest_move_of_an_atom_Å": {"HSE06": 0.17, "DD-r²SCAN": 0.18, "HISS": 0.18, "r²SCAN": 0.13}, "part_of_each_relaxation_energy_from_ions_beyond_the_cell_eV": 0.29, "states": [{"charge": 1, "net_spin_μB": 1, "structure_in_HSE06": "One F lies on a 3-fold site of O, with 1 Sc at 2.15 Å, 1 Hf at 2.27 Å, 1 Zr at 2.27 Å and 7 O at 2.49 to 2.84 Å. One Sc lies on a 7-fold site of Hf, with 6 O at 2.07 to 2.25 Å and 1 F at 2.15 Å. Those two atoms are 2.15 Å apart.", "relaxation_is_a_rough_one_from_an_extended_curve_in": "HSE06, DD-r²SCAN and r²SCAN", "relaxation_energy_eV": {"HSE06": 1.05, "DD-r²SCAN": 1.2, "HISS": 1.37, "r²SCAN": 0.78}, "phonon_energy_meV": {"HSE06": 32, "DD-r²SCAN": 33, "HISS": 35, "r²SCAN": 26}, "Huang_Rhys_factor": {"HSE06": 27.0, "DD-r²SCAN": 31.0, "HISS": 35.0, "r²SCAN": 23.0}}, {"charge": 0, "net_spin_μB": 0, "structure_in_HSE06": "One F lies on a 3-fold site of O, with 1 Sc at 2.15 Å, 1 Hf at 2.27 Å, 1 Zr at 2.28 Å and 7 O at 2.49 to 2.83 Å. One Sc lies on a 7-fold site of Hf, with 6 O at 2.11 to 2.33 Å and 1 F at 2.15 Å. Those two atoms are 2.15 Å apart.", "relaxation_energy_eV": {"HSE06": 1.3, "DD-r²SCAN": 1.37, "HISS": 1.46, "r²SCAN": 0.98}, "phonon_energy_meV": {"HSE06": 36, "DD-r²SCAN": 37, "HISS": 37, "r²SCAN": 36}, "Huang_Rhys_factor": {"HSE06": 32.0, "DD-r²SCAN": 33.0, "HISS": 35.0, "r²SCAN": 23.0}}], "electron_capture": {"reaction": "F_O–Sc_Hf(+1) + e⁻ → F_O–Sc_Hf(0)", "centre": "attractive", "energy_released_eV": {"HSE06": 5.12, "DD-r²SCAN": 5.43, "HISS": 5.48, "r²SCAN": 4.61}, "barrier_on_the_curves_eV": {"HSE06": "over 2.5", "DD-r²SCAN": "over 2.5", "HISS": "over 2.5", "r²SCAN": "over 2.5"}, "Marcus's_barrier_eV": {"HSE06": "over 2.5", "DD-r²SCAN": "over 2.5", "HISS": "over 2.5", "r²SCAN": "over 2.5"}, "emitted_light_eV": {"HSE06": 3.82, "DD-r²SCAN": 4.06, "HISS": 4.01, "r²SCAN": 3.63}, "its_width_at_0_K_eV": {"HSE06": 0.57, "DD-r²SCAN": 0.58, "HISS": 0.59, "r²SCAN": 0.55}, "doubts_on_the_cross_section": "In HSE06 the capture releases over three times its relaxation energy, where one vibration gives far too little, and other routes usually take over. The coupling along the line is very weak, as it is where symmetry forbids it, so other vibrations, or a band just past the edge, may carry the capture. An attractive centre often captures much faster through its hydrogen-like states.", "direct_multiphonon_cross_section_at_300_K_cm²": {"HSE06": "under 1e-24", "DD-r²SCAN": "under 1e-24", "HISS": "under 1e-24", "r²SCAN": "under 1e-24"}, "in_HSE06": {"coupling_eV_per_u½Å": 0.0035, "coupling_taken_at": "F_O–Sc_Hf(+1)", "Sommerfeld_factor_at_300_K": 9.2}}, "hole_capture": {"reaction": "F_O–Sc_Hf(0) + h⁺ → F_O–Sc_Hf(+1)", "centre": "neutral", "energy_released_eV": {"HSE06": 0.5, "DD-r²SCAN": 0.9, "HISS": 1.02, "r²SCAN": -0.14}, "barrier_rests_on_an_extended_curve_in": "DD-r²SCAN and r²SCAN", "barrier_on_the_curves_eV": {"HSE06": 0.09, "DD-r²SCAN": 0.02, "HISS": 0.03}, "Marcus's_barrier_eV": {"HSE06": 0.1, "DD-r²SCAN": 0.03, "HISS": 0.03, "r²SCAN": 0.3}, "absorbed_light_that_frees_the_carrier_eV": {"HSE06": 1.8, "DD-r²SCAN": 2.27, "HISS": 2.48, "r²SCAN": 0.84}, "direct_multiphonon_cross_section_at_300_K_cm²": {"HSE06": 1.2e-15, "DD-r²SCAN": 1.4e-14, "HISS": 1.2e-14, "r²SCAN": 2.6e-19}, "its_range_among_the_hybrids_in_decades": 1.1, "in_HSE06": {"coupling_eV_per_u½Å": 0.038, "coupling_taken_at": "F_O–Sc_Hf(+1)", "Sommerfeld_factor_at_300_K": 1.0, "coefficient_at_300_K_cm³_per_s": 9.1e-09, "cross_section_cm²": {"150 K": 6.4e-16, "450 K": 1.8e-15}, "its_activation_energy_near_300_K_eV": 0.03}}, "agreement_between_methods": {"the_level_lies": {"in the gap's lower half": "HSE06, DD-r²SCAN and HISS", "outside the gap": "r²SCAN"}, "the_lower_barrier_on_the_curves_is": {"the hole's": "HSE06, DD-r²SCAN, HISS and r²SCAN"}, "the_electron's_capture_is": {"inverted": "HSE06, DD-r²SCAN, HISS and r²SCAN"}, "the_hole's_capture_is": {"not inverted": "HSE06, DD-r²SCAN, HISS and r²SCAN"}, "range_of_λ_among_the_hybrids_as_percent_of_its_mean": 18}, "atoms_in_HSE06": {"orbital_that_takes_the_carrier": "By Löwdin's projections at x = 0.5 and one k-point, which can make like atoms differ, it has 62% on O6 (mostly p) and 10% on O10 (mostly p), and 5% on the half of the atoms that is furthest from the defect.", "bonds_and_near_distances_that_change_most_Å_from_+1_to_0": ["Zr3–O6 2.156 → 2.006", "Zr2–O6 2.269 → 2.126", "Zr3–O11 2.136 → 2.269", "O6–Sc1 2.249 → 2.141", "O10–Zr4 2.263 → 2.160", "O5–Sc1 2.233 → 2.328"], "columns": "atom | place at x = 0, in Å from the defect's middle | move to x = 1, in Å | moments at x = 0 and 1, in μB | Bader charges likewise", "nearest_atoms": ["F1 | -0.47 0.90 -0.34 | 0.00 0.01 0.01 | 0.00 0.00 | -0.83 -0.83", "Sc1 | 0.47 -0.90 0.34 | 0.01 0.05 0.11 | 0.00 0.00 | 2.19 2.19", "O1 | 1.50 -2.18 -0.91 | -0.01 0.02 0.02 | 0.00 0.00 | -1.38 -1.39", "O2 | -0.94 -1.73 1.66 | -0.04 -0.03 0.00 | 0.02 0.00 | -1.37 -1.38", "O3 | 2.10 0.28 -0.38 | 0.03 0.01 0.00 | 0.02 0.00 | -1.36 -1.37", "O4 | 1.68 -2.09 1.66 | -0.01 -0.03 0.01 | 0.00 0.00 | -1.38 -1.38", "O5 | -1.18 -1.75 -0.91 | -0.01 0.00 0.00 | 0.00 0.00 | -1.38 -1.38", "O6 | 0.96 0.32 2.16 | -0.01 -0.06 0.06 | 0.76 0.00 | -0.86 -1.36", "Hf1 | -2.31 1.99 0.41 | 0.00 0.01 0.01 | 0.00 0.00 | 2.79 2.79", "Zr1 | 0.12 2.00 -2.24 | -0.01 0.01 0.00 | 0.00 0.00 | 2.75 2.74", "O7 | -1.19 3.22 -0.89 | -0.01 0.01 -0.01 | 0.00 0.00 | -1.39 -1.39", "O8 | -3.08 0.28 -0.35 | -0.01 0.01 0.00 | 0.00 0.00 | -1.38 -1.38", "O9 | -1.64 0.95 2.15 | -0.06 -0.01 0.00 | 0.04 0.00 | -1.35 -1.37", "Zr2 | 2.76 -0.81 2.96 | -0.07 0.08 -0.04 | 0.00 0.00 | 2.73 2.74", "Zr3 | 0.01 2.08 2.96 | 0.07 -0.15 -0.04 | 0.00 0.00 | 2.74 2.74", "O10 | 3.46 0.92 2.17 | 0.11 0.03 0.01 | 0.09 0.00 | -1.32 -1.37", "O11 | -1.20 3.33 4.20 | 0.01 -0.02 0.00 | 0.00 0.00 | -1.38 -1.39", "Zr4 | 5.33 1.96 2.91 | 0.01 0.00 -0.01 | 0.00 0.00 | 2.74 2.74"]}, "curves_in_HSE06": {"columns": "x | Q in u½Å | the cell's energy in eV above its own minimum, of F_O–Sc_Hf(+1) | of F_O–Sc_Hf(0). Brackets mark a point that the curve leaves out, as one charge's electrons are changing their state there or before it, and a dash one that wasn't obtained.", "points": ["-1.70 | -4.51 | 2.602 | 6.736", "-1.25 | -3.32 | 1.401 | 4.780", "-0.82 | -2.18 | 0.602 | 3.206", "-0.41 | -1.08 | 0.145 | 1.958", "0.00 | 0.00 | 0.000 | 1.018", "0.25 | 0.66 | 0.055 | 0.583", "0.50 | 1.33 | 0.211 | 0.264", "0.75 | 1.99 | 0.447 | 0.067", "1.00 | 2.65 | (0.603) | 0.000", "1.36 | 3.61 | (0.737) | 0.149", "1.72 | 4.57 | (1.174) | 0.613", "2.08 | 5.51 | (1.947) | 1.415", "2.44 | 6.47 | (3.118) | 2.618"]}, "host_crystal": {"primitive_cell_Å": ["0.0000 5.0511 0.0000", "-0.0077 0.0000 5.0781", "5.2654 0.0000 -0.0080"], "supercell_matrix": [[-2, 1, -1], [1, -2, -1], [-1, -2, 1]], "nearest_image_Å": 12.5, "means_over_directions_in_r²SCAN": {"optical_permittivity": 4.88, "static_permittivity": 23.6, "mean_longitudinal_optical_phonon_meV": 83}, "masses_of_one_band_and_valley_in_HSE06": {"electron": {"density_of_states": 1.8, "harmonic_mean": 1.8}, "hole": {"density_of_states": 2.5, "harmonic_mean": 1.7}}}, "notes_on_the_results": {"notes_with_values_in_HSE06_unless_they_name_another_method": ["The search for starts, in HSE06 or r²SCAN, met a state well under its own lowest F_O–Sc_Hf(+1), at this charge or another, in which the host had rearranged further or another defect had formed. That state wasn't taken as a start.", "In r²SCAN the level lies outside the gap, so one of the two charges would give up its carrier to a band.", "With no defect, this host traps two holes in HSE06 as an O–O bond, and this level is little deeper than that, if at all. "]}, "run_times": ["HSE06 relaxation and search for lower electronic states in our DFT code, 3 runs (144 atoms): 28 to 33 s each on one H100.", "HSE06 in our DFT code: both charges' relaxations, the points of both curves, and the searches for lower electronic states (144 atoms): 270 s on one H100.", "HSE06 relaxation of the perfect supercell, and band edges in the primitive cell, in our DFT code (144 atoms): 24 s on one H200.", "HSE06 electron–phonon couplings with the band edges in our DFT code (144 atoms): 113 s on one H100.", "DD-r²SCAN in our DFT code: both charges' relaxations, the points of both curves, and the searches for lower electronic states (144 atoms): 325 s on one H100.", "DD-r²SCAN relaxation of the perfect supercell, and band edges in the primitive cell, in our DFT code (144 atoms): 31 s on one H200.", "HISS in our DFT code: both charges' relaxations, the points of both curves, and the searches for lower electronic states (144 atoms): 330 s on one H100.", "HISS relaxation of the perfect supercell, and band edges in the primitive cell, in our DFT code (144 atoms): 34 s on one H200.", "r²SCAN in our DFT code: both charges' relaxations, the points of both curves, and the searches for lower electronic states (144 atoms): 1,358 s on 32 vCPUs (Intel Xeon Platinum 8488C).", "r²SCAN relaxation of the perfect supercell, and band edges in the primitive cell, in our DFT code (144 atoms): 30 s on 32 vCPUs (AMD EPYC)."]}